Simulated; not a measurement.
{"material": "amorphous Sb₅₃Te₂₇Se₂₀", "family": "selector and phase-change alloys", "design": {"base": "Sb", "second": "Te", "second_percent": 27, "third": "Se", "third_percent": 20, "fourth": null, "fourth_percent": 0}, "nominal_atomic_percent": {"Sb": 53.0, "Se": 20.0, "Te": 27.0}, "method": "One cell of this glass, which learned potentials quenched from the melt and DFT then relaxed. One cell's values scatter about the glass's. The melts were cooled under a load, which was chosen to bring six trial glasses near their measured densities. So fast a quench leaves more disorder than a real glass has, and the composition may really crystallise or unmix. The cells were relaxed in r²SCAN+rVV10 at one k-point, without spin, first by VASP and then more tightly by our DFT code, which moved this cell's atoms by up to 0.52 Å. The density, the neighbours, the spectrum and HSE06's levels are our DFT code's, of the cells as it left them. The moduli, the formation energy and any dielectric constant are VASP's, of the cells as VASP had left them. A cell counts as relaxed if no force is over 0.15 eV/Å. A learned potential proposes how the ions follow a strain or a field, and directions in which it slides are pinned. That can leave one cell's modulus a fifth too high. The moduli are Voigt's averages, an upper bound. Neighbours are counted within 0.4 Å of the sum of their covalent radii but not across four-membered rings, and their means are over the atoms. The mean bond length averages each kind of bond's median. The formation energy is from the elements' crystals and molecules, whose runs had their own cutoff and k-meshes, with no correction. The electrons' responses are plain r²SCAN's. The spectrum is our DFT code's, of independent electrons on a 2×2×2 mesh, with the empty bands raised by HSE06's shift. Tauc's line is fitted where α is 100,000 to 400,000 per cm. The index is at 1550 nm, from that spectrum alone. The index leaves out the defects' absorption, below the Tauc gap or under 0.25 eV in r²SCAN. A nearly gapless cell's index can be a fifth from the others'. In plain r²SCAN this cell's gap is 0.34 eV at Γ, but 0.02 eV on the spectrum's mesh, so a gap at Γ overstates its band gap.", "check_against_measurements": {"summary": "Against measurements on chalcogenide films and glasses, this method's mean error, and its root-mean-square error in a change, were: density 3% low and 4% (32 cases, and 1 with no value); Young's modulus 14% low and 20% (32 cases); index 7% high and 11% (18 cases); dielectric constant κ 4% high and 24% (8 cases, and 2 with no value); Tauc gap 22% low and 29% (27 cases). Over amorphous materials of all sorts, they were 1% high and 2% for 50 bond lengths, and 1% high and 13% for 53 coordination numbers. Between like materials the Tauc gap did no better than predicting no change. There were too few cases to judge dielectric constant κ. No formation energy or thermal conductivity was compared. The check didn't have our DFT code's relaxation, spectra and levels, so the errors with those are untested.", "properties": {"density": {"bar": "met", "least_change_taken_as_resolved": "10%"}, "Young's modulus": {"bar": "missed, with an error in a change of 20%, against a bar of 13% and 44% for predicting no change", "least_change_taken_as_resolved": "22%"}, "refractive index": {"bar": "missed, with an error in a change of 11%, against a bar of 3.5% and 22% for predicting no change", "least_change_taken_as_resolved": "13%"}, "mean bond length": {"bar": "missed, with an error in a change of 2.7% among films, against a bar of 2% and 22% for predicting no change", "least_change_taken_as_resolved": "4%"}, "mean coordination number": {"bar": "missed, with an error in a change of 13% (15% among films), against a bar of 10% and 69% for predicting no change", "least_change_taken_as_resolved": "17%"}}, "failed": {"Tauc gap, between like materials": "an error in a change of 29%, against a bar of 9% and 24% for predicting no change"}}, "atoms_in_the_cell": {"Sb": 52, "Se": 20, "Te": 27}, "density_g_per_cm3": 5.774, "youngs_modulus_gpa": null, "mean_coordination": 2.747, "mean_bond_length_angstrom": 2.819, "formation_energy_ev_per_atom": -0.021, "refractive_index": null, "tauc_gap_ev": 0.616, "bulk_modulus_gpa": null, "shear_modulus_gpa": null, "hse06_gap_between_levels_at_gamma_ev": 0.486, "failures": ["It gave no response to a field. As VASP had left it, its gap in r²SCAN is under 0.25 eV on the spectrum's finer mesh, which is too narrow for a finite field, and its response is left out."], "structure_from_the_learned_potential": {"cubic_cell_side_angstrom": 14.58, "positions_angstrom": {"Sb": [[2.504, 5.748, 13.329], [7.353, 6.079, 11.505], [5.872, 0.279, 11.429], [9.566, 0.799, 13.243], [12.64, 10.215, 13.062], [2.365, 3.442, 8.08], [9.178, 3.101, 6.52], [8.589, 3.908, 0.566], [2.833, 8.189, 4.406], [0.134, 11.119, 2.614], [14.414, 7.977, 13.69], [7.735, 2.034, 9.8], [1.727, 7.435, 9.077], [0.375, 0.603, 7.092], [4.711, 8.884, 13.852], [12.592, 2.301, 11.312], [10.64, 10.93, 9.99], [4.555, 14.053, 8.943], [13.492, 14.556, 14.415], [5.176, 7.177, 7.262], [3.184, 2.692, 1.157], [4.82, 3.94, 13.699], [9.196, 4.048, 12.323], [9.054, 8.318, 10.292], [10.694, 0.733, 3.752], [7.139, 13.725, 2.714], [8.482, 12.629, 10.896], [2.333, 13.803, 2.328], [1.612, 9.919, 0.354], [9.922, 12.536, 13.501], [11.979, 4.499, 13.096], [6.264, 9.919, 1.73], [0.896, 3.287, 4.707], [12.59, 6.711, 11.309], [13.427, 3.717, 8.91], [5.063, 3.747, 9.218], [12.798, 10.283, 6.382], [0.514, 1.639, 12.626], [4.607, 12.229, 5.242], [10.612, 11.187, 3.425], [10.863, 14.01, 7.256], [0.732, 3.767, 0.073], [14.23, 10.415, 10.652], [9.797, 7.178, 0.734], [9.44, 3.831, 3.658], [0.649, 11.467, 7.654], [12.802, 5.899, 5.631], [10.935, 5.042, 9.549], [11.948, 8.09, 3.902], [5.561, 10.144, 9.161], [6.23, 5.358, 1.311], [4.577, 4.656, 4.752]], "Se": [[6.596, 12.271, 0.566], [12.363, 10.901, 1.511], [4.022, 2.151, 11.473], [14.528, 9.069, 4.246], [6.078, 1.543, 7.77], [3.122, 2.25, 5.796], [6.927, 7.214, 13.811], [10.656, 8.107, 12.588], [1.469, 8.819, 11.645], [9.148, 9.658, 1.179], [9.809, 13.406, 2.115], [12.065, 13.621, 12.364], [4.453, 14.543, 3.657], [6.302, 3.361, 3.325], [1.572, 13.17, 5.906], [9.712, 0.328, 9.741], [6.283, 4.822, 6.951], [8.676, 0.46, 5.455], [3.363, 7.169, 0.847], [1.8, 1.085, 9.22]], "Te": [[10.028, 11.055, 7.296], [12.431, 13.14, 4.795], [0.263, 1.201, 2.871], [7.218, 1.432, 0.209], [9.095, 6.667, 3.61], [0.505, 12.004, 13.346], [1.995, 5.223, 2.942], [6.731, 12.454, 8.044], [7.252, 11.396, 4.417], [3.604, 10.782, 2.928], [4.598, 12.032, 12.668], [10.277, 6.076, 6.952], [0.786, 5.151, 10.554], [12.578, 6.895, 1.374], [7.086, 10.05, 11.656], [3.216, 9.808, 6.834], [2.0, 6.106, 6.466], [5.583, 7.437, 4.204], [12.339, 4.047, 3.542], [13.347, 13.571, 8.845], [11.835, 2.167, 6.629], [11.377, 1.876, 0.58], [3.177, 0.172, 14.415], [3.176, 11.725, 10.332], [4.356, 6.769, 10.107], [13.08, 8.483, 8.68], [7.602, 8.595, 7.588]]}}, "structure_relaxed_by_dft": {"cubic_cell_side_angstrom": 14.837, "positions_angstrom": {"Sb": [[3.08, 5.551, 13.344], [7.606, 6.088, 11.352], [6.566, 0.516, 11.724], [9.967, 0.851, 13.817], [12.746, 10.07, 13.267], [2.41, 3.308, 8.291], [9.083, 3.067, 6.542], [8.857, 4.168, 0.643], [2.623, 8.455, 4.968], [14.774, 11.275, 2.737], [0.09, 8.335, 14.184], [8.301, 2.256, 10.111], [1.894, 7.429, 9.411], [0.333, 0.654, 7.053], [5.115, 9.078, 13.656], [13.09, 2.286, 11.316], [11.078, 11.036, 10.076], [5.135, 14.394, 9.391], [14.1, 14.77, 14.55], [5.508, 7.303, 7.663], [3.216, 2.707, 1.207], [5.147, 3.685, 14.115], [9.191, 3.866, 12.487], [9.314, 8.58, 10.427], [10.241, 0.836, 3.422], [6.677, 13.749, 3.001], [9.032, 12.98, 10.927], [2.083, 14.025, 2.344], [1.498, 10.661, 0.324], [10.382, 12.822, 13.588], [12.082, 4.256, 13.187], [6.21, 10.014, 1.499], [0.924, 3.584, 4.708], [12.714, 6.548, 11.577], [13.892, 3.867, 9.014], [5.188, 3.392, 9.284], [13.606, 10.122, 6.695], [0.741, 1.77, 12.751], [4.215, 12.404, 5.532], [10.894, 11.703, 3.475], [10.936, 14.381, 7.18], [0.97, 3.941, 14.674], [14.378, 10.349, 10.894], [9.294, 7.4, 1.335], [9.44, 4.248, 3.729], [0.622, 11.922, 8.059], [13.067, 5.949, 5.521], [11.279, 4.967, 9.578], [12.335, 8.333, 3.949], [5.782, 10.436, 9.485], [6.326, 5.415, 1.236], [4.551, 4.937, 4.896]], "Se": [[6.232, 12.481, 0.71], [12.467, 11.679, 1.44], [4.327, 1.845, 11.436], [14.808, 8.656, 3.09], [5.915, 1.445, 7.697], [2.912, 2.313, 5.86], [7.297, 7.057, 13.664], [10.929, 8.071, 12.83], [1.483, 8.913, 11.99], [8.826, 9.933, 1.093], [9.414, 13.49, 2.229], [12.383, 14.182, 12.577], [4.122, 14.641, 3.894], [6.225, 3.703, 3.326], [1.18, 13.29, 5.877], [10.199, 0.466, 10.041], [6.443, 4.95, 7.136], [8.467, 0.677, 5.53], [3.355, 7.459, 0.279], [1.877, 0.794, 9.108]], "Te": [[10.959, 10.957, 7.262], [12.356, 13.886, 4.649], [0.307, 1.377, 2.959], [7.965, 1.505, 1.036], [9.056, 7.016, 4.159], [0.446, 12.319, 13.171], [2.23, 5.397, 2.982], [7.019, 12.616, 8.196], [6.904, 11.523, 4.631], [3.165, 10.961, 3.351], [4.421, 11.962, 13.151], [10.743, 6.255, 7.099], [0.909, 5.113, 10.81], [12.088, 7.531, 1.3], [7.507, 10.293, 11.849], [3.039, 10.02, 7.391], [2.052, 6.103, 6.844], [5.323, 7.676, 4.418], [12.294, 4.226, 3.455], [13.39, 14.028, 8.796], [11.766, 2.26, 6.857], [11.933, 1.62, 0.846], [3.207, 0.127, 14.803], [3.425, 11.717, 10.571], [4.682, 6.913, 10.418], [13.658, 8.295, 8.861], [7.964, 8.715, 7.798]]}}, "structure_as_vasp_had_left_it": {"cubic_cell_side_angstrom": 14.807, "positions_angstrom": {"Sb": [[2.956, 5.616, 13.332], [7.503, 6.068, 11.359], [6.414, 0.374, 11.665], [9.835, 0.804, 13.704], [12.673, 10.042, 13.273], [2.374, 3.352, 8.284], [9.19, 3.163, 6.569], [8.752, 4.003, 0.537], [2.658, 8.431, 4.911], [0.014, 11.313, 2.714], [0.074, 8.305, 14.104], [8.088, 2.164, 9.863], [1.818, 7.465, 9.365], [0.316, 0.638, 7.027], [5.086, 9.088, 13.725], [12.98, 2.266, 11.349], [11.004, 10.957, 10.046], [4.942, 14.308, 9.332], [13.942, 14.738, 14.571], [5.453, 7.279, 7.634], [3.222, 2.721, 1.169], [5.074, 3.741, 13.966], [9.137, 3.872, 12.43], [9.227, 8.516, 10.397], [10.595, 0.8, 3.76], [6.961, 13.806, 2.961], [8.936, 12.885, 10.876], [2.151, 14.015, 2.474], [1.523, 10.63, 0.26], [10.251, 12.745, 13.553], [11.999, 4.286, 13.204], [6.302, 9.999, 1.597], [0.898, 3.597, 4.723], [12.67, 6.547, 11.53], [13.813, 3.807, 9.026], [5.119, 3.482, 9.382], [13.536, 10.144, 6.669], [0.662, 1.747, 12.783], [4.464, 12.323, 5.411], [10.825, 11.607, 3.362], [10.923, 14.315, 7.296], [0.909, 3.935, 14.697], [14.288, 10.41, 10.889], [9.401, 7.274, 1.231], [9.407, 4.111, 3.697], [0.64, 11.872, 8.069], [13.034, 5.954, 5.542], [11.2, 4.94, 9.571], [12.341, 8.366, 3.959], [5.676, 10.414, 9.456], [6.303, 5.435, 1.158], [4.58, 4.87, 4.881]], "Se": [[6.461, 12.445, 0.708], [12.517, 11.682, 1.405], [4.223, 1.806, 11.433], [0.014, 8.698, 3.136], [6.134, 1.543, 7.867], [2.861, 2.263, 5.878], [7.199, 7.146, 13.656], [10.869, 8.052, 12.806], [1.464, 8.963, 11.916], [8.933, 9.823, 1.098], [9.601, 13.651, 2.2], [12.292, 14.078, 12.555], [4.275, 14.619, 3.912], [6.243, 3.672, 3.269], [1.339, 13.278, 5.959], [10.087, 0.456, 9.927], [6.444, 4.927, 7.203], [8.569, 0.668, 5.561], [3.364, 7.455, 0.364], [1.73, 0.915, 9.178]], "Te": [[10.857, 10.921, 7.239], [12.452, 13.578, 4.777], [0.291, 1.38, 2.981], [7.604, 1.408, 0.66], [9.023, 6.904, 4.025], [0.453, 12.36, 13.14], [2.253, 5.4, 2.996], [6.894, 12.591, 8.117], [7.158, 11.501, 4.566], [3.313, 10.905, 3.233], [4.589, 12.123, 13.166], [10.66, 6.202, 7.074], [0.864, 5.122, 10.785], [12.202, 7.504, 1.319], [7.438, 10.274, 11.816], [3.061, 10.001, 7.354], [2.04, 6.116, 6.785], [5.375, 7.612, 4.427], [12.306, 4.251, 3.443], [13.402, 13.962, 8.867], [11.856, 2.177, 6.691], [11.763, 1.691, 0.805], [3.152, 0.107, 0.012], [3.422, 11.861, 10.634], [4.579, 6.99, 10.42], [13.539, 8.321, 8.863], [7.873, 8.763, 7.779]]}}, "notes_on_the_results": {"why_null": "Values of refractive_index that aren't known to be sound are left out. Values of youngs_modulus_gpa, bulk_modulus_gpa and shear_modulus_gpa that aren't known to be sound are left out."}, "run_times": ["melt and quench on a learned NEP in LAMMPS, and an anneal on PET-MAD-S 1.6, 6 runs (99 to 101 atoms): 633 to 1,307 s each on 4 vCPUs (AMD EPYC, Intel Xeon).", "r²SCAN+rVV10 relaxation in our DFT code, 5 runs (99 to 101 atoms): 141 to 184 s each on 8 vCPUs (AMD EPYC, Intel Xeon).", "r²SCAN optical spectrum and HSE06 levels in our DFT code, 5 runs (99 to 101 atoms): 168 to 205 s each on 16 vCPUs (AMD EPYC, Intel Xeon)."]}